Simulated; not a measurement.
{"formula": "ZrCu6Si2", "space_group": "P4/mmm", "property": "plasma frequency and Fermi velocity", "method": {"name": "r²SCAN", "program": "The DFT code and BoltzTraP2 26.3.1", "known_error": "In our tests on 28 metals, its plasma frequencies missed the measured ones by 13% in the median and were mostly too high, most of all in the magnets Fe and FeSn, at 1.7 and 2.6 times the measured."}, "notes": ["BoltzTraP2 interpolated the bands from 168 irreducible k-points. The sums over the Fermi surface are at 300 K, without spin–orbit coupling. The plasma frequency is Drude's, unscreened. All electrons are taken to have one mean free path λ, which isn't calculated. Correlations that make electrons heavier are left out."], "values": {"plasma_frequency_eV": 4.85, "rms_fermi_velocity_1e5_m_per_s": 5.73, "resistivity_times_mean_free_path_1e-16_ohm_m2": 13.1, "lowest_plasma_frequency_eV": 4.79, "highest_plasma_frequency_eV": 4.97, "resistivity_times_mean_free_path_along_best_axis_1e-16_ohm_m2": 12.4, "resistivity_times_mean_free_path_along_worst_axis_1e-16_ohm_m2": 13.5}, "structure": {"cell": {"a": 3.734, "c": 8.424}, "sites": [["Zr", "1a", 0, 0, 0], ["Cu", "1b", 0, 0, 0.5], ["Cu", "1d", 0.5, 0.5, 0.5], ["Cu", "4i", 0, 0.5, 0.2978], ["Si", "2h", 0.5, 0.5, 0.1365]], "relaxed_in": "r²SCAN", "starting_structure": "a calculated one from the Alexandria database"}, "ground_state": {"method": "r²SCAN", "program": "dft", "energy_above_hull_meV_per_atom": 44, "magnetic_order": "none"}, "notes_on_the_results": {"notes": ["The plasma frequency is 4.79 eV in the ab plane and 4.97 along c, with a root mean square of 4.85. On their own k-mesh, these sums have 0.36 states per eV and atom at the Fermi level.", "The resistivity times λ is 13.5 × 10⁻¹⁶ Ω m² in the ab plane and 12.4 along c, with a harmonic mean of 13.1."]}, "run_times": {"this_property": ["r²SCAN single point with band energies, 2 runs (9 atoms, 384 k-points): 13 s (bands at 72 k-points) and 16 s (bands at 168 k-points) on 4 vCPUs.", "r²SCAN single point with band energies (9 atoms, 384 k-points, bands at 320 k-points): 12 s on 16 vCPUs (AMD EPYC).", "BoltzTraP2, band interpolation and Boltzmann transport, 2 runs (9 atoms, 4 bands): 7 s (168 irreducible k-points) and 8 s (72 irreducible k-points) on 4 vCPUs (AMD EPYC).", "Together these used 6.1 vCPU-minutes."]}}